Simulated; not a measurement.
{"formula": "Sc2H2BrCl3", "space_group": "P3m1", "property": "refractive index and optical absorption", "method": {"name": "r²SCAN+rVV10 by independent particles, moved to HSE06's gap, without excitons, local fields, phonons or spin–orbit coupling", "program": "dft", "known_error": "In our tests on 54 crystals with direct gaps over 1.2 eV, it missed the refractive index measured below the gap by 3% on average, while Abbe numbers were about a quarter too high, and absorption near the edge was often only half the measured."}, "notes": ["Local fields would lower the index and the absorption most for light polarised perpendicular to its layers. In our tests on four layered semiconductors, that index less the one within the layers was 0.2 to 0.6 too high, so a large birefringence may be half the real one, and a small one many times too small or of the wrong sign.", "The onsets share the error of HSE06's gap. In our tests on 150 semiconductors to which it gave 1 to 4 eV, HSE06 missed the measured gap by 0.3 eV on average, and was up to about 1 eV too narrow in ionic ones.", "The remaining notes are on the crystal's structure and ground state.", "The gap of a halide in r²SCAN+rVV10 is typically 25 to 35% too narrow, by our tests."], "caution": "Some of these results are doubtful; see the notes after them.", "values": {"refractive_index_at_long_wavelengths": 2.15, "electronic_permittivity": 4.62, "refractive_index_at_589_nm": 2.23, "refractive_index_at_589_nm_by_polarisation": {"across c": 2.29, "along c": 2.1}, "birefringence_at_long_wavelengths": 0.149, "birefringence_at_589_nm": 0.186, "abbe_number": 19, "onset_of_direct_absorption_at_1_per_μm_eV": 3.93, "onset_above_band_gap_eV": 0.01, "onset_of_direct_absorption_at_10_per_μm_eV": 4.19, "direct_absorption_at_589_nm_per_μm": 0, "efficiency_of_an_ideal_solar_cell_0.5_μm_thick_by_direct_absorption_percent": 0.1}, "structure": {"cell": {"a": 3.497, "c": 13.119}, "sites": [["Sc", "1a", 0, 0, 0], ["Sc", "1a", 0, 0, 0.4879], ["H", "1b", "1/3", "2/3", 0.4881], ["H", "1c", "2/3", "1/3", 0.9976], ["Br", "1b", "1/3", "2/3", 0.8576], ["Cl", "1b", "1/3", "2/3", 0.1279], ["Cl", "1c", "2/3", "1/3", 0.3595], ["Cl", "1c", "2/3", "1/3", 0.6168]], "relaxed_in": "r²SCAN+rVV10", "starting_structure": "a calculated one from the Open Quantum Materials Database"}, "ground_state": {"method": "r²SCAN+rVV10", "program": "dft", "energy_above_hull_meV_per_atom": 3, "magnetic_order": "none"}, "notes_on_the_results": {"notes": ["Every transition is moved up by 0.76 eV, which makes the least direct gap 3.93 eV, as in HSE06. That is also its band gap.", "The transition across r²SCAN+rVV10's least direct gap, at Γ, is allowed: its Kane energy 2|p|²/m is 1.79 eV, as a mean over polarisations (2.7 across c and 0.00 along c). That is summed over the 2 transitions within about 0.03 eV of the lowest.", "Some polarisation reaches 1 per μm at 3.93 eV, and at 4.04 eV all of them do, a spread of 0.10 eV. By axis, it is first reached at 3.93 eV across c and 4.04 eV along c.", "Up to 11 eV, the mean ε₂, smoothed by 0.1 eV, has 5 peaks, of which the lowest in energy and the most prominent are 3.7 at 4.6 eV, 6.3 at 5.7 eV, 6.5 at 6.5 eV and 6.6 at 7.5 eV.", "Spin–orbit coupling, which is left out, narrows the band gap by 0.05 eV, and may move the onsets by as much."]}, "run_times": {"this_property": ["HSE06 single point with band energies (8 atoms, 54 k-points, bands at 1 k-point): 14 s on 16 vCPUs (Intel Xeon).", "r²SCAN+rVV10 single point with independent-particle optics (8 atoms, 144 k-points, 65 bands, k·p interpolation between the k-points): 30 s on 4 vCPUs (Intel Xeon).", "r²SCAN+rVV10 single point with independent-particle optics (8 atoms, 144 k-points, 1 k-point for the optics, 25 empty bands): 19 s on 4 vCPUs (Intel Xeon).", "Together these used 7.0 vCPU-minutes."]}}